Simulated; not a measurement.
{"formula": "Au2InSb", "space_group": "Pm", "property": "Bader charges", "method": {"name": "r²SCAN, with Bader's analysis of the density", "program": "our DFT code", "known_error": "In our tests on over 100 crystals, our DFT code's and VASP's mean charges of an element differed by 0.01 e in the median, and by about 0.3 e at most, in perchlorates, where our DFT code's match a calculation with all the electrons."}, "notes": ["Sites are numbered by element in the order of the structure's list, and are given only where an element's atoms differ by 0.05 e or more.", "A Bader charge is not an oxidation state: in a salt it's usually smaller, and in an alloy it also counts how the atoms share the space.", "Our own script averages the atoms' charges, and gives any maximum of the density on a bond between two like atoms of a non-metal or metalloid to those atoms.", "Electrons between the atoms, as in an electride, count as an atom's unless the density has a maximum there.", "The values leave out spin–orbit coupling."], "values": {"mean_charges_e": {"Au": -0.64, "In": 0.77, "Sb": 0.51}, "charges_of_unlike_sites_e": {"Au1": -0.61, "Au2": -0.66}, "mean_basin_volumes_Å3": {"Au": 23.4, "In": 19.0, "Sb": 22.5}}, "structure": {"cell": {"a": 4.158, "b": 3.896, "c": 5.609, "beta": 103.61}, "sites": [["Au", "1a", 0, 0, 0], ["Au", "1b", 0.3376, 0.5, 0.3968], ["In", "1a", 0.8559, 0, 0.4842], ["Sb", "1b", 0.4761, 0.5, 0.9133]], "relaxed_in": "r²SCAN", "starting_structure": "a calculated one from the Alexandria database"}, "ground_state": {"method": "r²SCAN", "program": "our DFT code", "energy_above_hull_meV_per_atom": 43, "magnetic_order": "none"}, "notes_on_the_results": {"notes": ["The remaining notes are on the crystal's structure and ground state.", "The crystal lies 43 meV per atom above another structure of this formula, one built by analogy with a form of Pt₂InSb, in space group P-6m2."]}, "run_times": {"this_property": ["Our DFT code, r²SCAN single point with Bader charges (4 atoms, 2,376 k-points): 11 s on 16 vCPUs (AMD EPYC)."]}}